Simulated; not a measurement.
{"formula": "AgBiSeS", "space_group": "P6_3mc", "property": "Seebeck coefficient against doping and temperature", "of": {"carriers": "holes"}, "method": {"name": "Boltzmann equation at a constant relaxation time, on HSE06's bands with spin–orbit coupling, as our own script fitted them to its levels and r²SCAN's", "program": "The DFT code and BoltzTraP2 26.3.1", "known_error": "In our tests on 16 doped crystals with gaps under 1 eV in r²SCAN, it missed 66 measured coefficients by 20 μV/K in the median, and nine in ten by under 70. Our checks add no k-points between the lines that a note describes, so a value can occasionally be off by several times what they show, above all where many bands cross near an edge, as in a supercell."}, "notes": ["Each mass is that of one parabolic band with as many holes and the same conductivity or Seebeck coefficient. Those are of the holes alone, and count the undoped crystal's own among them.", "The values without an axis are for grains of all orientations side by side.", "While one sign of carrier conducts, the coefficient depends on how the relaxation time changes with energy, and not on its length. The second set of values has scattering in proportion to the density of states, which in doped crystals missed measurements by more, nearly always falling short, and sometimes had the wrong sign.", "Doping only moves the Fermi level in the static crystal's bands, which is crude at 10²¹ per cm³. Phonon drag and polarons are left out, and whether the crystal can be so doped or so heated isn't calculated.", "The remaining notes are on the crystal's structure and ground state.", "r²SCAN+rVV10 puts Cu's and Ag's filled d levels too high, so such a compound's gap is typically 0.6 to 1.1 eV too narrow, and can close.", "With spin–orbit coupling a gap in r²SCAN+rVV10 is usually too narrow, so it needn't be nearer the real one than the gap without."], "caution": "Some of these results are doubtful; see the notes after them.", "structure": {"cell": {"a": 4.143, "c": 13.876}, "sites": [["Ag", "2a", 0, 0, 0], ["Bi", "2b", "1/3", "2/3", 0.2227], ["Se", "2b", "1/3", "2/3", 0.5909], ["S", "2a", 0, 0, 0.3233]], "relaxed_in": "r²SCAN+rVV10", "starting_structure": "a calculated one from the Alexandria database"}, "values": {"net_doping_per_cm3": [1e+18, 1e+19, 1e+20, 1e+21], "seebeck_coefficient_microvolt_per_K": {"300 K": [680, 482, 291, 132], "600 K": [770, 580, 382, 192], "900 K": [-63, 570, 419, 222]}, "seebeck_coefficient_with_scattering_by_density_of_states_microvolt_per_K": {"300 K": [591, 394, 208, 99], "600 K": [460, 530, 340, 174], "900 K": [-477, -110, 381, 209]}, "seebeck_coefficient_by_axis_microvolt_per_K": {"a": {"300 K": [688, 490, 299, 136], "600 K": [774, 586, 388, 197], "900 K": [-128, 564, 423, 226]}, "c": {"300 K": [658, 461, 270, 116], "600 K": [757, 560, 363, 176], "900 K": [531, 594, 402, 207]}}, "conductivity_over_relaxation_time_1e18_per_ohm_m_s": {"300 K": [0.022, 0.22, 2.1, 19], "600 K": [0.02, 0.2, 1.9, 19], "900 K": [0.073, 0.2, 1.9, 18]}, "conductivity_over_relaxation_time_by_axis_1e18_per_ohm_m_s": {"a": {"300 K": [0.024, 0.24, 2.3, 22], "600 K": [0.023, 0.22, 2.2, 22], "900 K": [0.099, 0.23, 2.2, 22]}, "c": {"300 K": [0.018, 0.18, 1.7, 13], "600 K": [0.014, 0.14, 1.4, 12], "900 K": [0.022, 0.12, 1.2, 11]}}, "undoped_seebeck_coefficient_microvolt_per_K": {"600 K": -489, "900 K": -304}, "undoped_seebeck_coefficient_with_scattering_by_density_of_states_microvolt_per_K": {"600 K": -680, "900 K": -443}, "undoped_seebeck_coefficient_by_axis_microvolt_per_K": {"a": {"600 K": -540, "900 K": -341}, "c": {"600 K": 302, "900 K": 285}}, "undoped_conductivity_over_relaxation_time_1e18_per_ohm_m_s": {"600 K": 0.0036, "900 K": 0.096}, "undoped_conductivity_over_relaxation_time_by_axis_1e18_per_ohm_m_s": {"a": {"600 K": 0.0051, "900 K": 0.14}, "c": {"600 K": 0.00065, "900 K": 0.017}}, "undoped_carriers_of_each_sign_per_cm3": {"600 K": 2.7e+16, "900 K": 8.4e+17}, "fermi_level_below_the_valence_band_top_eV": {"300 K": [-0.13, -0.07, -0.01, 0.07], "600 K": [-0.33, -0.21, -0.09, 0.05], "900 K": [-0.52, -0.37, -0.19, 0.01]}, "conductivity_mass_in_electron_masses": {"300 K": [1.3, 1.3, 1.3, 1.5], "600 K": [1.4, 1.4, 1.5, 1.5], "900 K": [1.5, 1.5, 1.5, 1.5]}, "seebeck_mass_in_electron_masses": {"300 K": [4.2, 4.2, 4.4, 5.1], "600 K": [4.5, 4.5, 4.5, 4.5], "900 K": [4.0, 4.0, 4.0, 3.9]}, "highest_power_factor_over_relaxation_time_1e10_W_per_m_K2_s": {"300 K": 33, "600 K": 70, "900 K": 91}, "doping_at_that_power_factor_per_cm3": {"300 K": 1e+21, "600 K": 1e+21, "900 K": 1e+21}, "seebeck_coefficient_at_that_power_factor_microvolt_per_K": {"300 K": 132, "600 K": 192, "900 K": 222}, "gap_of_these_bands_eV": 0.85}, "ground_state": {"method": "r²SCAN+rVV10", "program": "dft", "energy_above_hull_meV_per_atom": 24, "magnetic_order": "none"}, "notes_on_the_results": {"notes": ["The bands are r²SCAN's, corrected by a fit to HSE06's own levels at 38 k-points. Near the edges the fit misses a point that is left out of it by about 4 meV, on average.", "The bands have a gap of 0.85 eV, against a gap of 0.59 eV in r²SCAN with spin–orbit coupling. HSE06 was made self-consistent on a thin k-mesh, which can widen a narrow gap by about 0.05 eV.", "The sums count the calculated bands' states within 1.2 eV of the band edges, with BoltzTraP2's limit on the Fermi function's argument (fd._FD_XMAX) set to 60. For the second set, our script finds the mean squared velocity at each energy in bins of 0.005 meV, on up to eight randomly shifted k-meshes.", "BoltzTraP2 interpolated the bands from 266 k-points that symmetry leaves distinct, and misses further points near the edges by about 4 meV. The crystal's lattice planes lie up to 13.9 Å apart, so each k-point near a band edge was put on a line of 12 across the zone, at right angles to those planes. As a check, the sums were repeated with lines of half as many, and with a Fourier series that is smoother from one line to the next, each time with other random shifts. That changes the given tables of Seebeck coefficients and conductivities by 3% or less, with a coefficient's size taken as at least 86 μV/K and at most 500.", "The undoped crystal's own electrons and holes change the coefficient by 10 μV/K or more up to 10¹⁹ per cm³ at 900 K, and the second set's often at heavier doping and lower temperature too. Those values, of which some even have their sign reversed, hang on the gap, and on giving electrons and holes the same relaxation time.", "The undoped values hang on the gap, and the coefficient above all on the assumption that electrons and holes have the same relaxation time. At 600 K they hold only for a perfect crystal, since a real one's defects can outnumber so few carriers. At 300 K so few carriers cross the gap that they aren't given.", "The highest power factor is sought among the dopings of 10¹⁷ to 10²¹ per cm³ that give the coefficient the carriers' own sign, and leave the Fermi level within 0.5 eV of the gap. At 300, 600 and 900 K it is still rising at one of those limits."]}, "run_times": {"this_property": ["r²SCAN single point, 2 runs (8 atoms): 13 s (72 k-points) and 13 s (243 k-points) on 4 vCPUs (AMD EPYC).", "r²SCAN single point with band energies, 4 runs (8 atoms, 72 k-points): from 10 s (bands at 8 k-points) to 19 s (bands at 47 k-points) on 4 vCPUs (AMD EPYC), summing to 54 s.", "r²SCAN+SOC single point with band energies, 3 runs (8 atoms, 72 k-points): from 14 s (bands at 24 k-points) to 38 s (bands at 106 k-points) on 16 vCPUs, summing to 71 s.", "r²SCAN+SOC single point with band energies, 3 runs (8 atoms, 72 k-points): from 15 s (bands at 9 k-points) to 41 s (bands at 12 k-points) on 4 vCPUs, summing to 72 s.", "Gaussian-process model of a hybrid's correction to the bands, 3 runs: 1 to 2 s each on 4 vCPUs (AMD EPYC), summing to 4 s.", "HSE06+SOC single point with band energies, 2 runs (8 atoms, 32 k-points, light settings): 2.5 min (bands at 12 k-points) and 3.6 min (bands at 18 k-points) on 16 vCPUs (AMD EPYC).", "r²SCAN+SOC single point with band energies, 2 runs (8 atoms, 72 k-points): 42 s (bands at 66 k-points) and 46 s (bands at 65 k-points) on 16 vCPUs (Intel Xeon).", "BoltzTraP2, band interpolation and Boltzmann transport, 3 runs (8 atoms, 16 bands): from 12 s to 23 s (both of those: 266 irreducible k-points) on 4 vCPUs (AMD EPYC), summing to 49 s.", "Together these used 2.6 vCPU-hours."]}}